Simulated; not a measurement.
{"formula": "BAs", "space_group": "F-43m", "property": "a calculation that gave no result", "of": {"calculation": "a search for hops corrected by DFT", "settings": {"ion": "As", "by": "interstitial", "charge": 0, "directions": 1}}, "method": {"name": "a search for hops corrected by DFT, for the crystal as relaxed in r²SCAN", "program": "UPET 0.3.1, and the DFT code"}, "notes": ["The remaining notes are on the crystal's structure and ground state.", "The gap in r²SCAN is typically 20 to 30% too narrow, by our tests."], "structure": {"cell": {"a": 4.784}, "sites": [["B", "4a", 0, 0, 0], ["As", "4c", 0.25, 0.25, 0.25]], "relaxed_in": "r²SCAN", "starting_structure": "a measured one from the Crystallography Open Database"}, "ground_state": {"method": "r²SCAN", "program": "dft", "energy_above_hull_meV_per_atom": 19, "magnetic_order": "none"}, "notes_on_the_results": {"notes": ["No barrier is given for interstitial As in a neutral cell, since DFT didn't settle the interstitial in 10 steps from the learned potential's structure. The search ran in the learned potential PET-MAD, in a supercell of 54 atoms that repeats every 10.1 Å, with the crystal's lattice held. The supercell is neutral, but its interstitial may pass charge to the crystal's bands, and a real one may be charged. As the potential relaxes it in this supercell, without DFT, the interstitial can rest in several forms. Form A is a pair of As atoms 2.14 Å apart that share one As site. Form B, which is 0.09 eV higher, is a pair of As atoms 2.20 Å apart that share one As site. Form C, which is 0.19 eV higher, is at (0.25, 0.25, 0.75), with 4 B at 2.14 to 2.17 Å and 6 As at 2.56 Å. In r²SCAN, form B is the lowest, and form A is 0.30 eV higher and form C is 0.80 eV higher. As DFT relaxed form C, an atom moved 1.0 Å, so its energy may be another form's. Energies are counted from the interstitial's lowest form, and the potential's values, in the same supercell, are in brackets. Those, and the lengths of the hops, come from structures that the potential relaxed and DFT didn't. The interstitial's hop calculated in r²SCAN is one from form A to form A, in which 3 atoms move together, by 1.83, 1.04 and 1.04 Å, with its saddle at 0.92 eV (0.27). DFT's steps broke off before they had settled the form that is 0.80 eV higher, so that energy is only the last step's, and is no result. The potential's own energies, on structures that it relaxed and DFT didn't, give 0.27 eV in this supercell. Taken as they stand, DFT's give a path in all three directions at 0.92 eV. That figure comes from a run that broke down, so it is no result. The potential's own figures are also in doubt, since the interstitial's forms shift against each other by 0.52 eV between supercells of 54 and 324 atoms. Within one search, any second potential only recalculates the energies, with no atom moved, and its figures aren't given here."]}, "run_times": {"this_calculation": ["The learned potential PET-MAD, relaxations and nudged elastic bands for an interstitial's hops (55 atoms, at least 5 paths, minima and saddles relaxed again with 325 atoms): 3.0 min on 16 vCPUs (Intel Xeon).", "The learned potential PET-MAD, finite-difference Hessian to precondition DFT's steps, 4 runs (55 atoms): 30 to 32 s each on 4 vCPUs (Intel Xeon), summing to 2.1 min.", "r²SCAN single point, 25 runs (55 atoms, 1 k-point, spin-polarised): 40 to 51 s each on 4 vCPUs (AMD EPYC), summing to 18 min.", "Together these used 2.2 vCPU-hours."]}}